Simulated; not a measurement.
{"formula": "TiNi5Ga2", "space_group": "I4/mmm", "property": "relaxed structure and formation energy", "method": {"name": "r²SCAN", "program": "dft", "known_error": "On alloys and other crystals with few anions or none in our tests, it missed measured formation enthalpies by 0.05 eV per atom and volumes by 1.5% on average. Its competing phases and elements may have used any of our builds. Put on one zero, their energies agreed within 0.13 meV per atom in nine of ten, but about one magnetic run in fifty ended in another state."}, "notes": ["A learned potential took the relaxation's first steps, and DFT finished it. No distortion of lower symmetry was looked for, except any that an order of spins or orbitals brings, so the crystal may be unstable against one.", "The hull is built from a list of measured and predicted phases of these elements, in the same method. Most of those were relaxed by a learned potential and then loosely by DFT, which in a few left the potential's cell as it was.", "In our tests the cohesive energies of 22 transition metals missed by 0.4 eV per atom on average, and a compound carries its elements' errors in proportion.", "The states at the Fermi level are averaged over about 0.1 eV.", "A label such as Ni1 counts that element's sites, in the structure's order.", "The formation energy is relative to ω-Ti (lower in r²SCAN than its usual form), ferromagnetic fcc Ni and α-Ga.", "Our list of phases has no other structure of this formula, so none was compared."], "values": {"formation_energy_eV_per_atom": -0.402, "energy_above_hull_meV_per_atom": 35, "cohesive_energy_eV_per_atom": 4.61, "band_gap_eV": 0.0, "states_at_fermi_level_per_eV_per_atom": 0.28, "unenhanced_sommerfeld_coefficient_mJ_per_K2_per_mol_of_atoms": 0.66, "density_g_per_cm3": 8.55, "volume_Å3_per_atom": 11.67, "magnetic_order": "none", "dimensions_of_bonding": 3, "is_polar": false, "nearest_neighbours_Å": {"Ni–Ga": 2.48, "Ni–Ni": 2.53, "Ti–Ni": 2.53}, "neighbours": {"Ti": "12 Ni (8 at 2.53 and 4 at 2.61 Å) [cuboctahedron]", "Ni1": "8 Ni at 2.53 Å and 4 Ti at 2.61 Å [cuboctahedron]", "Ni2": "4 Ga (2 at 2.48 and 2 at 2.53 Å), 2 Ti at 2.53 Å and 6 Ni (2 at 2.53 and 4 at 2.61 Å) [cuboctahedron]", "Ga": "8 Ni (4 at 2.48 and 4 at 2.53 Å) and 4 Ga at 2.61 Å [cuboctahedron]"}, "shortest_distances_of_other_pairs_Å": {"Ti–Ga": 3.47, "Ti–Ti": 3.69}, "lowest_mixture_of_other_formulas": [{"formula": "Ni13Ga9", "space_group": "C2/m", "share_of_atoms": 0.5, "formation_energy_eV_per_atom": -0.376, "structure_is_from": "the Materials Project"}, {"formula": "TiNi3", "space_group": "P6_3/mmc", "share_of_atoms": 0.318, "formation_energy_eV_per_atom": -0.465, "structure_is_from": "the Materials Project"}, {"formula": "Ni2TiGa", "space_group": "Fm-3m", "share_of_atoms": 0.182, "formation_energy_eV_per_atom": -0.555, "structure_is_from": "the Materials Project"}], "energy_above_that_mixture_meV_per_atom": 35}, "structure": {"cell": {"a": 3.688, "c": 13.723}, "sites": [["Ti", "2a", 0, 0, 0], ["Ni", "2b", 0, 0, 0.5], ["Ni", "8g", 0, 0.5, 0.1263], ["Ga", "4e", 0, 0, 0.2528]], "relaxed_in": "r²SCAN", "before_relaxation": {"source": "a calculated one from the Alexandria database", "space_group": "I4/mmm", "cell": {"a": 3.74, "c": 13.832}, "sites": [["Ti", "2a", 0, 0, 0], ["Ni", "2b", 0, 0, 0.5], ["Ni", "8g", 0, 0.5, 0.1259], ["Ga", "4e", 0, 0, 0.2527]]}}, "notes_on_the_results": {"notes": ["The relaxed crystal is itself among the listed phases, one from Alexandria.", "No lower state came from starting with parallel spins.", "Its electrons could fill whole bands, but these overlap the next by at least 1.04 eV."]}, "run_times": {"relaxation_and_ground_state": ["The learned potential PET-OMat, first guess at the structure, which DFT may not use (8 atoms): 7 s on 4 vCPUs (Intel Xeon).", "r²SCAN single point, 5 runs (8 atoms): from 7 s (400 k-points, light settings) to 17 s (400 k-points, spin-polarised, light settings) on 4 vCPUs (AMD EPYC), summing to 61 s.", "r²SCAN relaxation (8 atoms, 400 k-points, 6 steps): 16 s on 4 vCPUs (AMD EPYC).", "r²SCAN relaxation (8 atoms, 1,125 k-points, 4 steps): 11 s on 16 vCPUs (AMD EPYC).", "r²SCAN single point with band energies (8 atoms, 512 k-points, bands at 223 k-points): 20 s on 4 vCPUs (AMD EPYC).", "Together these used 9.9 vCPU-minutes."]}}